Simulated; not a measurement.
{"property": "adsorption energy", "adsorbate": "ZnEt2", "adsorbate_name": "diethylzinc", "adsorbate_formula": "C4H10Zn", "surface": "bare β-Mo₂N(001)", "series": ["Adsorption of ZnEt2 on the bare (100) faces of cubic nitrides and carbides, changing the compound"], "definition": "The energy of the slab with one adsorbate, less those of the relaxed clean slab and the free adsorbate, so that a negative one means binding. It has no zero-point, thermal or spin–orbit term.", "method": "Plane-wave PAW DFT, with a dipole correction and Gaussian smearing of 0.2 eV, extrapolated to none. r²SCAN+rVV10 relaxed the slabs at a cutoff of 570 eV with a shifted 2×2 mesh, and their energies are single points with a Γ-centred 3×3 mesh. rev-vdW-DF2 and vdW-DF2 each relaxed the lowest structure and its references again, with no search of its own (so a looser form may be lower in it) and with the slab scaled to its own lattice, at 510 eV (570 for vdW-DF2). The free adsorbate is in a box, at Γ with 0.01 eV of smearing, relaxed from a conformer that the learned potential OrbMol chose. The DFT code's cutoffs are the middle of a smooth edge, and its single points have its search for lower electronic states. The slab's runs have no spin, though r²SCAN+rVV10 would lower the clean one's free energy at this smearing by 0.04 eV by making it magnetic, which is probably an artefact.", "slab": "The slab was cut from the bulk crystal, with 4 atomic layers. The lowest 2 are held at the bulk's places. The best arrangements from annealing with the learned potential PET-MAD-S were at most 0.01 eV lower in DFT. Its cell has 64 Mo and 32 N, and one adsorbate on one side, which is 0.69 per nm².", "search": "The learned potential PET-MAD with D3 and another learned potential proposed poses from 240 starts and 48 further moves. DFT took a few steps in 13 trials, and went on to relax 5. The search was for the whole molecule, and didn't look for its reactions, whose products may lie much lower. Starts were put in contact, so a barrier may lie between the gas and a structure here.", "known_errors": "Against 5 measured energies of small molecules on RuO₂, IrO₂ and TiN, r²SCAN+rVV10 failed our check. It missed them by 0.47 eV on average (41% of their mean), mostly binding too strongly. The other methods' errors in the energies were 31% in rev-vdW-DF2, 17% in vdW-DF2 and 36% in RPBE. None of those adsorbates had Zn. Against the RPA on its own structures, on Cu, Ru, Mo and TiN, r²SCAN+rVV10 bound molecules more strongly by 0.42 eV on average (44%, in 38 cases), and atoms and radicals by 0.45 eV (12%, in 17). rev-vdW-DF2 did so by 21% and 13%. In 70 random cases, two searches that were at least as thorough as this one differed by over 0.05 eV in five (by up to 1.2 eV, or about 50%), and in a sixth only one of them found a minimum with the molecule whole. So a lower structure is missed in a few per cent or more. In 25 cases, 1.3 to 2 times the area moved the energy by 0.02 eV on average (1%), and 0.19 at most. On ten metallic faces two more held layers moved CO's and O's energies by 0.06 eV on average (2%), and by 0.13 at most.", "notes": ["The energies here count from a higher, metastable form."], "adsorption_energy_eV": {"r²SCAN+rVV10": -2.35, "rev-vdW-DF2": -1.98, "vdW-DF2": -1.19}, "agreement": "The 3 functionals agree on the sign. They span 1.16 eV, or 49% of r²SCAN+rVV10's value.", "lower_product_from_another_start": {"about": "So in r²SCAN+rVV10 the whole adsorbate is at best metastable. The barrier to this wasn't calculated and may be high, and other products may lie lower.", "binding": "It is split into Zn (bonded to the surface's Mo) and 2 × C2H5 (bonded to the surface's Mo). Within the adsorbate 2 Zn–C bonds opened.", "energy_from_the_same_zero_eV": {"r²SCAN+rVV10": -2.6, "rev-vdW-DF2": -2.27, "vdW-DF2": -1.54}}, "log10_of_the_desorption_rate_per_s": {"about": "Only an estimate, which takes the binding energy for the barrier. Its prefactor of 1e16 per second is assumed, and could be off by two or three powers of ten. Each 0.1 eV of error in the energy is about another, and r²SCAN+rVV10 mostly binds too strongly, so the true rate is probably higher, and may lie outside the range. A reaction may come first.", "150 °C": {"r²SCAN+rVV10": -12, "range_over_the_functionals": [-12, 2]}, "300 °C": {"r²SCAN+rVV10": -5, "range_over_the_functionals": [-5, 6]}}, "in_r²SCAN+rVV10": {"geometry": {"about": "A bond here is a distance within 0.4 Å of the sum of two covalent radii, or 0.3 Å with H.", "binding": "Its Zn is bonded to 4 Mo of the surface; 2 of its C are each bonded to 1 Mo of the surface.", "bonds_to_the_surface": {"adsorbate Zn (which had bonds to 2 C) to surface Mo (which had 3 N among its neighbours)": {"ang": [2.62, 2.62], "bond_index_ICOBI": [0.15, 0.15]}, "adsorbate Zn (which had bonds to 2 C) to surface Mo (which had 2 N among its neighbours)": {"ang": [2.83, 2.83], "bond_index_ICOBI": [0.1, 0.1]}, "adsorbate C (which had bonds to 1 C, 2 H and 1 Zn) to surface Mo (which had 3 N among its neighbours)": {"ang": [2.57, 2.57], "bond_index_ICOBI": [0.26, 0.26]}}, "height_of_its_lowest_Zn_over_the_outermost_Mo_and_N_ang": 1.55, "its_most_changed_bonds_free_and_adsorbed_ang": {"Zn–C": [[1.93, 2.035], [1.93, 2.034]], "C–H": [[1.096, 1.114], [1.096, 1.114], [1.094, 1.096], [1.094, 1.096]]}, "angles_free_and_adsorbed_deg": {"at its bonded Zn": [[179.8], [125.7]]}, "largest_move_in_the_slab_but_for_H_ang": {"Mo": 0.1}, "shortest_distance_to_its_periodic_images_ang": 6.12}, "parts_of_the_energy_eV": {"straining_the_slab": 0.27, "straining_the_adsorbate": 0.81, "between_its_periodic_images_without_the_slab": 0.0, "joining_the_two_in_those_shapes": -3.43}, "rVV10's_term_within_the_whole_eV": -0.63, "bader_charges_e": {"net_on_the_adsorbate's_atoms": -0.39, "at_its_closest_bonds_before_and_after": {"adsorbate Zn (which had bonds to 2 C)": [0.78, 0.45], "surface Mo (which had 2 N among its neighbours)": [0.62, 0.59], "adsorbate C (which had bonds to 1 C, 2 H and 1 Zn)": [-0.31, -0.37], "surface Mo (which had 3 N among its neighbours)": [0.94, 1.01]}}, "dipole_of_the_free_adsorbate_debye": 0.04, "work_function_clean_and_covered_eV": [3.79, 3.64], "d_band_centre_of_the_clean_site_from_the_fermi_level_eV": {"Mo": -0.35}, "other_relaxed_structures": [{"binding": "Its Zn is bonded to 4 Mo of the surface; 2 of its C are each bonded to 1 Mo of the surface.", "closest_bonds": ["adsorbate Zn (which had bonds to 2 C) to surface Mo (which had 2 N among its neighbours), 2.65 Å", "adsorbate Zn (which had bonds to 2 C) to surface Mo (which had 2 N among its neighbours), 2.65 Å"], "energy_from_the_same_zero_eV": -2.28}], "structure": {"about": "In Å, from the slab's nearest atom, with z along the outward normal.", "cell_ang": [[12.014, 0.0, 0.0], [0.0, 12.014, 0.0], [0.0, 0.0, 30.0]], "adsorbate": ["Zn 1.45 -1.45 1.63", "C -0.79 -0.93 3.44", "C 0.18 -0.16 2.56", "H -1.38 -0.27 4.09", "H -1.51 -1.50 2.84", "H -0.27 -1.65 4.08", "H 0.91 0.41 3.14", "H -0.39 0.66 2.06", "C 3.69 -1.96 3.44", "C 2.71 -2.74 2.56", "H 3.16 -1.25 4.09", "H 4.27 -2.62 4.09", "H 4.39 -1.38 2.84", "H 3.29 -3.55 2.06", "H 1.99 -3.31 3.15"], "nearest_atoms_of_the_slab": ["Mo 0.00 0.00 0.00", "Mo 2.90 -2.90 0.00", "N 4.49 -1.44 0.16", "N -1.60 -1.46 0.16", "N 1.46 1.60 0.16", "N 1.43 -4.50 0.16", "Mo -0.10 -3.00 -0.16", "Mo 2.99 0.10 -0.16", "Mo -0.04 3.06 -0.16", "Mo 2.94 -5.96 -0.16", "Mo 1.45 -1.45 -1.82", "Mo 5.96 -2.94 -0.16", "Mo -3.06 0.04 -0.16", "Mo 5.98 0.10 -0.07", "Mo -3.09 -3.00 -0.07"]}}, "as_the_other_functionals_relaxed_it": {"rev-vdW-DF2": {"lattice_longer_by_percent": 0.3, "bond_from_its_Zn_to_Mo_ang": 2.64}, "vdW-DF2": {"lattice_longer_by_percent": 2.9, "binding": "Its Zn is bonded to 4 Mo of the surface.", "bond_from_its_Zn_to_Mo_ang": 2.73}}, "orbital_levels_from_the_vacuum_eV": {"about": "An empty level within 1.2 eV of the vacuum is left out.", "r²SCAN+rVV10": {"free_adsorbate": {"highest_filled": -5.64}}}, "runs_below": "They are those on the slab with its adsorbate, and any that ran out of memory. The references' had like inputs, and are left out with their warnings. The first steps were stopped after six on purpose, which the DFT code can call a failure.", "run_times": ["run in the DFT code that needed more memory: 34 s on 8 vCPUs (AMD EPYC).", "relaxations with a learned potential, and not DFT (111 atoms): 45 s on one shared H100.", "search for poses with the learned potential PET-MAD-S 1.6.0 and D3 (111 atoms): 1,092 s on 16 vCPUs (AMD EPYC).", "r²SCAN+rVV10 first steps from several poses in the DFT code, 4 runs (111 atoms): 1,022 to 1,642 s each on 8 vCPUs (AMD EPYC, Intel Xeon).", "r²SCAN+rVV10 relaxation, 5 runs (111 atoms): 145 to 5,433 s each on 8 vCPUs (AMD EPYC, Intel Xeon).", "r²SCAN+rVV10 single point, 4 runs (111 atoms): 444 to 1,728 s each on 16 vCPUs (Intel Xeon).", "rev-vdW-DF2 relaxation, 2 runs (111 atoms): 452 to 550 s each on 8 vCPUs (AMD EPYC, Intel Xeon).", "rev-vdW-DF2 single point, 2 runs (111 atoms): 224 to 253 s each on 16 vCPUs (Intel Xeon).", "vdW-DF2 relaxation, 2 runs (111 atoms): 505 to 727 s each on 8 vCPUs (AMD EPYC).", "vdW-DF2 single point, 2 runs (111 atoms): 226 to 302 s each on 16 vCPUs (Intel Xeon)."]}